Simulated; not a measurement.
{"fragment": "Mo(N(CH3)2)3", "formula": "MoC6H18N3", "covered_by": "C*, 12 in the cell, or 7.2 a nm²", "face": "Mo(321)", "about": "Part of a network of reactions for the thermal atomic layer deposition of Mo on itself. The slab was cut from the crystal at rev-vdW-DF2's lattice (a = 3.149 Å), and is 8.2 Å thick, with its lowest 45% of atoms held. It has narrow (110) terraces, between close-packed steps. In rev-vdW-DF2's tests of this slab with Cl, CO and an adatom, a finer k-mesh than the energies' moved an energy of adsorption by up to 0.02 eV (0.9%), a wider cell (where the site was the same) by 0.010 eV (0.5%), and more held layers by 0.007 eV (0.4%), where the percentages are of those energies' mean size.", "method": "Plane-wave PAW DFT in our DFT code. rev-vdW-DF2 made the structures and vibrations, from starts that learned potentials proposed, and r²SCAN+rVV10, optB88-vdW and RPBE are single points on those structures. optB88-vdW is close kin to rev-vdW-DF2, so their agreement shows little. RPBE has no dispersion, so it binds large fragments too weakly, to the slab and to each other. A star marks what is adsorbed. Energies are electronic, with no zero-point energy unless they say so. PET-MAD ran with D3 dispersion. The slab is Mo99, with its lowest 45 atoms held, in a cell of 1.67 nm² by 27.5 Å, with a dipole correction. Its k-mesh is 2×2 shifted for structures and 2×2 shifted for energies, which are extrapolated from a Gaussian smearing of 0.2 eV. Each energy had a search for lower electronic states. rev-vdW-DF2's also tested for a magnet, and the other methods have spin only where it found one. In a bond or a structure the slab's atoms are marked (s) and the layer's (l), and z is from the slab's highest atom under the layer alone. Atoms count as bonded within 1.22 times the sum of their covalent radii plus 0.1 Å, and hollows of different stacking aren't told apart. Wavenumbers are with the slab held still, so by the reduced mass the stretch of a bond to one of its atoms is too low, by up to about half where that atom is much the lighter. The layer is held still too, so the stretch of a heavy atom's bond to one of its light atoms can be several times too low. The layer's copies are spectators, and whatever the equation names is added to them. Every structure has that same count, which stay whole on the slab but are arranged anew, and its energy is taken against the layer alone, as its own search arranged it, which needn't be the lowest way. What is added can squeeze the spectators into the rest of a small cell, which can cost more than on a wide face at this coverage. Only a metal atom that is added, bare or in a complex, may bond to spectators, and not if one of its ligands is their like. Any other bond to one counts as another species, and so as another step. Whether such a layer would form, or last at a process's temperature, isn't tested here.", "the_layer_alone_in_rev-vdW-DF2": {"copies_by_their_bonds": {"C to 5 Mo": 9, "C to 4 Mo": 2, "C to 6 Mo": 1}, "it_rebuilds_the_face": "It moves atoms of the slab by up to about 1.2 Å."}, "known_errors": ["Against 9 binding energies of H, O and small molecules on Ru, Rh and Ir, derived from measurements, the mean absolute error was 0.33 eV (29% of the mean size) in rev-vdW-DF2, 0.49 (43%) in r²SCAN+rVV10, 0.33 (29%) in optB88-vdW and 0.29 (25%) in RPBE. In rev-vdW-DF2, all of them were too strong. RPBE's error is mostly that of NH₃ and two alkanes, which it binds too weakly or not at all. In rev-vdW-DF2, 7 differences between them of over 0.2 eV (0.61 on average) were 25% off, and 100% had the right sign. So rev-vdW-DF2 missed our pass mark (0.2 eV and 25%, with differences under 50% off and 85% right in sign). Trends between faces are barely tested. No measured case had a halogen, a precursor or a large ligand, or was on Mo or a compound.", "In all 26 whole reactions that were checked against tabulated enthalpies (of metal halides, carbonyls and RuO₄), all four methods put the way from the gaseous precursor to the film too far uphill, by a mean 1.6 to 1.9 eV a molecule (47% to 57% of the mean size). Their spread doesn't show this error, and how it's shared among the steps is unknown.", "That check is of clean faces. Among spectators only two values were checked, water's binding among O on Ru and CO's barrier to burning among O on Rh (with 0.44 of a layer, against the measured 0.5), and the mean absolute error was 0.18 eV (20% of the mean size) in rev-vdW-DF2, 0.33 (37%) in r²SCAN+rVV10, 0.18 (21%) in optB88-vdW and 0.27 (30%) in RPBE. These are too few for a pass.", "A lower arrangement may exist. A fragment that is no step's reactant has seldom had such a start.", "Of 161 random states and tops on covered faces, a search twice as long from another seed found one lower by over 0.1 eV for 29 (18%), by 1.12 eV at most, and only a higher one for 25. It found one for 1 of the 2 that had none.", "In 14 random cases with no spin in the narrower cells, VASP's r²SCAN+rVV10 gave the saddles' heights over their two ends within 0.008 eV of this program's on average (1.0% of their mean size), and 0.04 eV at worst."], "search": "The learned potential PET-MAD relaxed 121 starts, and then 64 changes to the lowest. Some were set aside, as two spectators came within bonding distance (36 starts); it broke up (8 starts); one of the slab's atoms left its site (3 starts). Another learned potential relaxed the lowest again. DFT relaxed 2 of the proposed structures.", "reaction": "Mo(solid) + 6 CH4(g) + 3 NH3(g) → Mo(N(CH3)2)3* + 7.5 H2(g)", "its_energy_eV": {"covered": {"rev-vdW-DF2": 2.2, "r²SCAN+rVV10": 2.8, "optB88-vdW": 1.91, "RPBE": 5.89, "range": "3.98 eV, 124% of their mean size (0.89 eV without RPBE)", "signs": "agree"}, "clean": {"rev-vdW-DF2": 2.61, "r²SCAN+rVV10": 2.93, "optB88-vdW": 2.42, "RPBE": 6.52}}, "rise_from_the_clean_face_eV": {"rev-vdW-DF2": -0.42, "r²SCAN+rVV10": -0.13, "optB88-vdW": -0.52, "RPBE": -0.63, "range": "0.50 eV, 118% of their mean size (0.39 eV without RPBE)", "signs": "agree"}, "in_rev-vdW-DF2": {"bonded": "Mo to 5 Mo; N to 1 Mo (×2); Mo to a spectator's C (×2)", "bonded_on_the_clean_face": "Mo to 6 Mo; N to 1 Mo (×3); C to 1 Mo", "bonds_to_the_slab_Å": {"Mo1–Mo(s)": [2.85, 2.92, 2.95, 3.27, 3.27], "N6–Mo(s)": [2.18], "N24–Mo(s)": [2.13]}, "own_bonds_Å": {"Mo1–N6": 2.23, "C2–N6": 1.47, "N6–C7": 1.48, "Mo1–N15": 2.01, "C11–N15": 1.45, "N15–C16": 1.45, "Mo1–N24": 2.3, "C20–N24": 1.48, "N24–C25": 1.47}, "bader_charge_e": 0.23, "bader_charges_e": {"Mo1": 1.55, "C2": 0.31, "N6": -1.08, "C7": 0.3, "C11": 0.34, "N15": -1.03, "C16": 0.33, "C20": 0.3, "N24": -1.07, "C25": 0.3}, "work_function_eV": {"the_layer_alone": 4.58, "with_it": 3.71}, "wavenumbers_cm-1": "61 73 83 100 110 129 156 164 170 179 191 215 224 226 244 257 269 281 290 300 304 319 327 349 365 414 422 485 512 520 889 892 935 998 1005 1025 1041 1056 1057 1089 1096 1098 1105 1108 1139 1180 1186 1214 1359 1373 1377 1378 1386 1396 1403 1403 1408 1415 1419 1422 1424 1429 1433 1440 1442 1459 2780 2840 2850 2860 2866 2886 2893 2895 2902 2917 2920 2936 2946 2962 2979 3002 3006 3027", "to_the_nearest_spectators_Å": ["Mo1–C(l) 1.92", "Mo1–C(l) 2.23", "N6–C(l) 3.02"], "structure_Å": "Mo1 0.00 0.00 1.12; C2 1.34 -2.49 2.46; H3 2.21 -3.17 2.53; H4 0.56 -3.02 1.89; H5 0.95 -2.32 3.48; N6 1.72 -1.22 1.83; C7 2.73 -0.58 2.71; H8 3.05 0.39 2.28; H9 2.34 -0.41 3.73; H10 3.61 -1.24 2.78; C11 0.05 1.03 3.96; H12 -0.60 0.14 4.02; H13 0.92 0.85 4.62; H14 -0.49 1.89 4.39; N15 0.48 1.27 2.60; C16 1.33 2.45 2.53; H17 1.78 2.56 1.54; H18 0.74 3.37 2.74; H19 2.14 2.40 3.29; C20 -2.91 -0.55 2.33; H21 -4.00 -0.40 2.22; H22 -2.65 -1.52 1.89; H23 -2.68 -0.58 3.42; N24 -2.17 0.54 1.67; C25 -2.51 1.79 2.38; H26 -3.55 2.10 2.12; H27 -1.82 2.59 2.09; H28 -2.47 1.65 3.47; Mo(s) -0.11 -0.37 -1.81; Mo(s) -0.14 2.48 -1.01; Mo(s) -2.29 0.63 -0.45; Mo(s) 2.40 -0.98 -0.22; Mo(s) 0.11 -2.84 -0.50; C(l) 1.05 0.81 -0.27; C(l) -1.28 -1.30 -0.16; C(l) 2.11 -3.03 -0.56"}, "notes_on_the_results": {"doubts": ["Mo(N(CH3)2)3*, with the layer, moves an atom of the slab by about 1.37 Å, so it doesn't simply lie on the face as that was cut."]}, "run_times": ["a search for a fragment's layers with the learned potential PET-MAD (126 atoms): 3,997 s on 16 vCPUs (AMD EPYC).", "anneals by molecular dynamics, and relaxations with a learned potential, and not DFT (111 atoms): 139 s on one shared H100.", "relaxations with a learned potential, and not DFT, 2 runs (111 to 139 atoms): 2 s each on one shared H100.", "rev-vdW-DF2 relaxation of a slab in our DFT code, 6 runs (111 to 139 atoms): 242 to 904 s each on 16 vCPUs (AMD EPYC, Intel Xeon).", "rev-vdW-DF2 single point on a slab in our DFT code, with a search for lower electronic states, 4 runs (111 to 139 atoms): 67 to 1,118 s each on 16 vCPUs (AMD EPYC).", "a search for a fragment's poses with the learned potential PET-MAD (127 atoms): 1,662 s on 16 vCPUs (Intel Xeon).", "a search for a fragment's poses among spectators with the learned potential PET-MAD (139 atoms): 1,472 s on 16 vCPUs (AMD EPYC).", "r²SCAN+rVV10 single point on a slab in our DFT code, with a search for lower electronic states, 2 runs (111 to 139 atoms): 398 to 408 s each on 16 vCPUs (AMD EPYC, Intel Xeon).", "optB88-vdW single point on a slab in our DFT code, with a search for lower electronic states, 2 runs (111 to 139 atoms): 90 to 94 s each on 16 vCPUs (AMD EPYC, Intel Xeon).", "RPBE single point on a slab in our DFT code, with a search for lower electronic states, 2 runs (111 to 139 atoms): 51 to 98 s each on 16 vCPUs (AMD EPYC, Intel Xeon).", "rev-vdW-DF2 force constants of an adsorbate by finite differences in our DFT code, 5 runs (139 atoms): 1,467 to 3,354 s each on 16 vCPUs (AMD EPYC, Intel Xeon)."]}